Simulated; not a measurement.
{"formula": "Cu2FeGeS4", "space_group": "I-4", "property": "band gap", "method": {"name": "HSE06, without phonons or spin–orbit coupling", "program": "dft", "known_error": "In our tests on 44 magnetic insulators of 3d metals, HSE06 missed the measured gap, mostly an edge of absorption, by 0.7 eV on average, and was usually too wide."}, "notes": ["Whether the gap is direct is judged in the zone of the magnetic cell, which is twice as large as the crystal's primitive cell and folds its bands.", "HSE06 can open a false gap in a magnetic chalcogenide, pnictide or intermetallic compound of V, Cr, Fe, Co or Ni that is really a metal, or make a real gap far too wide: in one of our tests three times the measured one.", "The remaining notes are on the crystal's structure and ground state.", "r²SCAN can choose the wrong magnetic order, or give one to a crystal that really has none."], "values": {"band_gap_eV": 1.92, "gap_type": "indirect, but nearly direct", "least_direct_gap_eV": 1.93}, "structure": {"cell": {"a": 5.264, "c": 10.653}, "sites": [["Cu", "2a", 0, 0, 0], ["Cu", "2c", 0, 0.5, 0.25], ["Fe", "2b", 0, 0, 0.5], ["Ge", "2d", 0, 0.5, 0.75], ["S", "8g", 0.2485, 0.2543, 0.6264]], "relaxed_in": "r²SCAN", "starting_structure": "a calculated one from the Alexandria database"}, "ground_state": {"method": "r²SCAN", "program": "dft", "energy_above_hull_meV_per_atom": 0, "band_gap_eV": 0.64, "magnetic_order": "antiferromagnetic"}, "run_times": {"this_property": ["HSE06 single point with band energies (16 atoms, 30 k-points, bands at 11 k-points, spin-polarised): 1.8 min on 16 vCPUs (AMD EPYC)."]}}